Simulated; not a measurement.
{"molecule": "YOBr", "what": "How bromooxoyttrium ionises, takes up an electron and breaks into ions, in the gas", "formula": "BrOY", "about": "Each species is calculated as one molecule in vacuum, in its lowest form found. Molecules are chosen to fill series, and some have never been made.", "series": ["The ions of MOBr, in the gas", "The ions of Y(O)X, in the gas", "Ions by the loss of O from MOBr, in the gas", "Ions by the loss of O from Y(O)X, in the gas", "Ions by the loss of Br from MOBr, in the gas", "Ions by the loss of X from Y(O)X, in the gas"], "method": {"program": "PySCF 2.15.1, with density fitting. Our own code converges most of its orbitals, by direct minimisation, moves the atoms, and does some of its sums in a faster order.", "structures": "Relaxed in ωB97X-D3(BJ) and def2-TZVP (def2-SVP on C and H past 12 atoms), with core potentials beyond Kr, and with diffuse s and p functions for an anion. Differences of its forces gave the harmonic vibrations. Hirshfeld's charges and spins rest on spherical, spin-restricted Hartree–Fock atoms in their ground configurations, with fractional fillings.", "search": "A neutral's shapes, conformers and spins were searched with the learned potential OrbMol-v2, and then with DFT. Each ion was relaxed in its likely spins, first in def2-SVP, from the neutral's structure, from forms that the potential proposed and, with up to 8 atoms, from stretched and bent ones. It's the lowest form that any start reached, even if its bonds changed. Other isomers weren't searched for, and may lie lower.", "energies": "Differences of single points on those structures, with all electrons and scalar relativity (X2C), in x2c-TZVPPall with diffuse s, p and d functions (on H, x2c-TZVPall with a diffuse s). Each electronic state is the lowest found in ωB97X-D3(BJ), and the other methods start from it. Open shells are unrestricted, and so is a singlet where that was found to lower it. The main method is ωB97M-V, whose VV10 term is added after convergence, and B2GP-PLYP is a double hybrid. Each species has the spin that is lowest in ωB97M-V, unless all three other functionals put another lower. PBE0, and r²SCAN more so, tend to spread a hole or an extra electron too widely, which makes such ions too stable. An anion counts only if it holds its electron, in ωB97M-V and at its own structure, since the energy of one that doesn't depends on the basis.", "CCSD(T)": "On BHandHLYP's determinant of the same state, in x2c-QZVPPall with diffuse s to f functions (on H, x2c-TZVPPall with diffuse s and p). The empty orbitals are cut to the natural ones with fillings over about 10⁻⁴, and MP2 adds the rest. The valence is correlated, with the outer core of groups 1 to 12 and the filled d shell of groups 13 and 14. It isn't extrapolated to a complete basis.", "shared_terms": "Every method's value includes the same spin–orbit shift, from two-component X2C with Boettger's screening, in a split-valence basis, with 30% exact and 70% non-collinear Slater exchange, whose spin part is scaled where a transition metal's spin would otherwise change. In tests that scaling itself lowered a state by up to 0.14 eV (2% of an ionisation energy), and which states had it isn't recorded. The shift can also miss much of a degenerate level's lowering, which matters most in small radicals of heavy metals. Adiabatic values and thresholds are for 0 K, with the same unscaled zero-point energies. Vertical ones have none. An affinity is positive where the anion lies below the neutral.", "neutrals_whose_search_was_refined_in_PBE0-D3(BJ)_in_dft": ["YBr"]}, "checks_against_measurements": ["On 24 measured vertical ionisation energies of transition metals' compounds (d⁰ and d¹⁰ halides and oxides, metallocenes and two carbonyls), ωB97M-V is off by a mean of 0.22 eV (2.3%), which passes the limit of 5% that was set beforehand, as do its trends. It had no case like this one, so this counts as unchecked.", "On 23 measured adiabatic ionisation energies of transition metals' compounds (small oxides, carbonyls, Cp compounds and three monofluorides), ωB97M-V is off by a mean of 0.22 eV (2.9%), which passes the limit of 5% that was set beforehand, as do its trends. It had no case like this one, so this counts as unchecked.", "On 36 measured adiabatic electron affinities of transition metals' compounds (mostly oxides and carbonyls, with only two halides), ωB97M-V is off by a mean of 0.20 eV (9.8%), which passes the limit of 12% that was set beforehand, as do its trends. It had no case like this one, so this counts as unchecked.", "On 14 measured vertical detachment energies (two thirds of them of metal halides' closed-shell anions), ωB97M-V is off by a mean of 0.13 eV (2.7%), but that is too few to judge. It gave no value for 1 more. Its mean signed error is -2.0%, and its largest is 0.22 eV. Its differences between related molecules are 17% off, and 5 of the 5 that are clearly not zero have the right sign. The other methods' mean errors are PBE0-D3(BJ) 11.1% on 14, r²SCAN-D4 15.0% on 14, B2GP-PLYP-D3(BJ) 5.4% on 14, CCSD(T) 1.2% on 14.", "On 16 measured thresholds of dissociative ionisation (of halomethanes, three hydrides and three carbonyls), ωB97M-V is off by a mean of 0.25 eV (2.1%), which passes the limit of 3% that was set beforehand, as do its trends. It had no case like this one, so this counts as unchecked.", "Vertical affinities and the other thresholds have no check of their own."], "check_of_the_search": "120 of these molecules, of up to 25 atoms, were drawn at random and calculated again from other starts, with twice the search. Of 63 main-group ones, 59 kept their ionisation energies and adiabatic affinity within 0.05 eV (about 0.5% of an ionisation energy), and in 1 a value changed by over 0.2 eV or only one search found the ion. Of 57 with a transition metal, 54 kept their ionisation energies and adiabatic affinity within 0.05 eV (about 0.5% of an ionisation energy), and in none a value changed by over 0.2 eV or only one search found the ion.", "check_in_a_second_code": "Psi4 1.11 repeated ωB97M-V's single points for 56 small molecules drawn at random, from its own first guess and with no search for the electronic state. Of 99 adiabatic ionisation energies and affinities, 88 agree within 0.02 eV (about 0.2% of an ionisation energy, or 1% of an affinity), and 9 differ by over 0.1 eV. In 8 of those Psi4's total energies are the higher, as they would be if it stopped in a higher state. The median difference is 0.3 meV. ", "ionisation": {"vertical_ionisation_energy": {"eV": {"ωB97M-V": 9.29, "PBE0-D3(BJ)": 9.06, "r²SCAN-D4": 8.92, "B2GP-PLYP-D3(BJ)": 9.5, "CCSD(T)": 9.41}, "agreement": "They agree on its sign, and span 0.58 eV (6% of ωB97M-V's).", "of_which_eV": {"spin–orbit": -0.01}}, "adiabatic_ionisation_energy": {"eV": {"ωB97M-V": 8.84, "PBE0-D3(BJ)": 8.78, "r²SCAN-D4": 8.76, "B2GP-PLYP-D3(BJ)": 9.03, "CCSD(T)": 9.05}, "agreement": "They agree on its sign, and span 0.29 eV (3% of ωB97M-V's).", "of_which_eV": {"zero-point": -0.01, "spin–orbit": 0.0}}, "the_ion's_relaxation_from_the_neutral's_structure_in_ωB97M-V_eV": -0.44, "the_orbital_that_is_emptied_in_ωB97M-V": {"percent_on": {"O 2p": 72, "Br 4p": 14, "beyond the free atoms' filled and partly filled shells": 6}, "rms_radius_Å": 1.7, "without_that_electron_it_is_a": "doublet"}}, "attachment": {"vertical_electron_affinity": {"eV": {"ωB97M-V": 1.22, "PBE0-D3(BJ)": 1.35, "r²SCAN-D4": 1.3, "B2GP-PLYP-D3(BJ)": 1.31, "CCSD(T)": 1.36}, "agreement": "They agree on its sign, and span 0.14 eV (11% of ωB97M-V's).", "of_which_eV": {"spin–orbit": 0.0}}, "adiabatic_electron_affinity": {"eV": {"ωB97M-V": 1.32, "PBE0-D3(BJ)": 1.43, "r²SCAN-D4": 1.41, "B2GP-PLYP-D3(BJ)": 1.44, "CCSD(T)": 1.48}, "agreement": "They agree on its sign, and span 0.16 eV (12% of ωB97M-V's).", "of_which_eV": {"zero-point": 0.01, "spin–orbit": 0.0}}, "anion's_vertical_detachment_energy": {"eV": {"ωB97M-V": 1.37, "PBE0-D3(BJ)": 1.49, "r²SCAN-D4": 1.44, "B2GP-PLYP-D3(BJ)": 1.44, "CCSD(T)": 1.5}, "agreement": "They agree on its sign, and span 0.13 eV (9% of ωB97M-V's).", "of_which_eV": {"spin–orbit": 0.0}}, "the_ion's_relaxation_from_the_neutral's_structure_in_ωB97M-V_eV": -0.1, "the_extra_electron's_orbital_in_the_relaxed_anion_in_ωB97M-V": {"percent_on": {"Y 5s": 63, "Y 4d": 8, "beyond the free atoms' filled and partly filled shells": 25}, "rms_radius_Å": 2.6, "without_that_electron_it_is_a": "singlet"}}, "breaking": {"a_threshold_is": "The least energy that an electron has to bring, for two parts at rest in their lowest forms. An ion can appear later than that, since no barrier or rate of breaking is calculated, and attachment happens only at the molecule's resonances, which aren't calculated either. A negative threshold means that the step gives out energy. To break a bond into neutrals or an ion pair, an electron usually has to excite the molecule first, which can take several eV more than the energy given. Only the breaks that are listed were calculated, and another, such as one within a ligand or the loss of H2 or HX, may need less.", "breaks": [{"parts": [{"species": "YBr", "name": "yttrium monobromide", "spins": {"YBr": "singlet", "YBr⁺": "doublet", "YBr⁻": "doublet"}, "in_ωB97M-V_eV": {"adiabatic ionisation energy": 6.55, "adiabatic electron affinity": 0.61}}, {"species": "O", "name": "oxygen atom", "spins": {"O": "triplet", "O⁺": "quartet", "O⁻": "doublet"}, "in_ωB97M-V_eV": {"adiabatic ionisation energy": 13.79, "adiabatic electron affinity": 1.47}}], "thresholds": [{"bond dissociation energy at 0 K": "YOBr → YBr + O", "eV": {"ωB97M-V": 6.59, "PBE0-D3(BJ)": 6.76, "r²SCAN-D4": 7.23, "B2GP-PLYP-D3(BJ)": 6.68, "CCSD(T)": 6.6}, "agreement": "They agree on its sign, and span 0.64 eV (10% of ωB97M-V's).", "of_which_eV": {"zero-point": -0.06, "spin–orbit": 0.0}}, {"dissociative ionisation": "e⁻ + YOBr → YBr⁺ + O + 2 e⁻", "eV": {"ωB97M-V": 13.15, "PBE0-D3(BJ)": 13.07, "r²SCAN-D4": 13.36, "B2GP-PLYP-D3(BJ)": 13.15, "CCSD(T)": 13.22}, "agreement": "They agree on its sign, and span 0.29 eV (2% of ωB97M-V's).", "of_which_eV": {"zero-point": -0.06, "spin–orbit": 0.0}, "dissociation_energy_of_YOBr⁺_into_these_in_ωB97M-V_eV": 4.31}, {"dissociative ionisation": "e⁻ + YOBr → YBr + O⁺ + 2 e⁻", "eV": {"ωB97M-V": 20.38, "PBE0-D3(BJ)": 20.59, "r²SCAN-D4": 20.92, "B2GP-PLYP-D3(BJ)": 20.33, "CCSD(T)": 20.1}, "agreement": "They agree on its sign, and span 0.82 eV (4% of ωB97M-V's).", "of_which_eV": {"zero-point": -0.06, "spin–orbit": 0.0}, "dissociation_energy_of_YOBr⁺_into_these_in_ωB97M-V_eV": 11.54}, {"dissociative attachment": "e⁻ + YOBr → YBr⁻ + O", "eV": {"ωB97M-V": 5.98, "PBE0-D3(BJ)": 5.9, "r²SCAN-D4": 6.12, "B2GP-PLYP-D3(BJ)": 6.11, "CCSD(T)": 5.93}, "agreement": "They agree on its sign, and span 0.22 eV (4% of ωB97M-V's).", "of_which_eV": {"zero-point": -0.06, "spin–orbit": -0.04}, "dissociation_energy_of_YOBr⁻_into_these_in_ωB97M-V_eV": 7.3}, {"dissociative attachment": "e⁻ + YOBr → YBr + O⁻", "eV": {"ωB97M-V": 5.12, "PBE0-D3(BJ)": 5.39, "r²SCAN-D4": 5.74, "B2GP-PLYP-D3(BJ)": 5.31, "CCSD(T)": 5.21}, "agreement": "They agree on its sign, and span 0.62 eV (12% of ωB97M-V's).", "of_which_eV": {"zero-point": -0.06, "spin–orbit": 0.0}, "dissociation_energy_of_YOBr⁻_into_these_in_ωB97M-V_eV": 6.45}, {"ion pair": "e⁻ + YOBr → YBr⁺ + O⁻ + e⁻", "eV": {"ωB97M-V": 11.68, "PBE0-D3(BJ)": 11.7, "r²SCAN-D4": 11.87, "B2GP-PLYP-D3(BJ)": 11.77, "CCSD(T)": 11.83}, "agreement": "They agree on its sign, and span 0.19 eV (2% of ωB97M-V's).", "of_which_eV": {"zero-point": -0.06, "spin–orbit": 0.0}}]}, {"parts": [{"species": "YO", "name": "yttrium monoxide", "spins": {"YO": "doublet", "YO⁺": "singlet", "YO⁻": "singlet"}, "in_ωB97M-V_eV": {"adiabatic ionisation energy": 5.99, "adiabatic electron affinity": 1.32}}, {"species": "Br", "name": "bromine atom", "spins": {"Br": "doublet", "Br⁺": "triplet", "Br⁻": "singlet"}, "in_ωB97M-V_eV": {"adiabatic ionisation energy": 11.71, "adiabatic electron affinity": 3.23}}], "thresholds": [{"bond dissociation energy at 0 K": "YOBr → YO + Br", "eV": {"ωB97M-V": 4.12, "PBE0-D3(BJ)": 4.08, "r²SCAN-D4": 4.18, "B2GP-PLYP-D3(BJ)": 4.12, "CCSD(T)": 4.03}, "agreement": "They agree on its sign, and span 0.15 eV (4% of ωB97M-V's).", "of_which_eV": {"zero-point": -0.02, "spin–orbit": -0.15}}, {"dissociative ionisation": "e⁻ + YOBr → YO⁺ + Br + 2 e⁻", "eV": {"ωB97M-V": 10.11, "PBE0-D3(BJ)": 10.2, "r²SCAN-D4": 10.24, "B2GP-PLYP-D3(BJ)": 10.25, "CCSD(T)": 10.15}, "agreement": "They agree on its sign, and span 0.14 eV (1% of ωB97M-V's).", "of_which_eV": {"zero-point": -0.02, "spin–orbit": -0.15}, "dissociation_energy_of_YOBr⁺_into_these_in_ωB97M-V_eV": 1.27}, {"dissociative ionisation": "e⁻ + YOBr → YO + Br⁺ + 2 e⁻", "eV": {"ωB97M-V": 15.83, "PBE0-D3(BJ)": 15.83, "r²SCAN-D4": 15.99, "B2GP-PLYP-D3(BJ)": 15.79, "CCSD(T)": 15.7}, "agreement": "They agree on its sign, and span 0.29 eV (2% of ωB97M-V's).", "of_which_eV": {"zero-point": -0.02, "spin–orbit": -0.2}, "dissociation_energy_of_YOBr⁺_into_these_in_ωB97M-V_eV": 6.98}, {"dissociative attachment": "e⁻ + YOBr → YO⁻ + Br", "eV": {"ωB97M-V": 2.8, "PBE0-D3(BJ)": 2.89, "r²SCAN-D4": 3.09, "B2GP-PLYP-D3(BJ)": 2.87, "CCSD(T)": 2.65}, "agreement": "They agree on its sign, and span 0.44 eV (16% of ωB97M-V's).", "of_which_eV": {"zero-point": -0.03, "spin–orbit": -0.15}, "dissociation_energy_of_YOBr⁻_into_these_in_ωB97M-V_eV": 4.12}, {"dissociative attachment": "e⁻ + YOBr → YO + Br⁻", "eV": {"ωB97M-V": 0.89, "PBE0-D3(BJ)": 0.81, "r²SCAN-D4": 0.85, "B2GP-PLYP-D3(BJ)": 0.89, "CCSD(T)": 0.77}, "agreement": "They agree on its sign, and span 0.12 eV (13% of ωB97M-V's).", "of_which_eV": {"zero-point": -0.02, "spin–orbit": 0.0}, "dissociation_energy_of_YOBr⁻_into_these_in_ωB97M-V_eV": 2.21}, {"ion pair": "e⁻ + YOBr → YO⁺ + Br⁻ + e⁻", "eV": {"ωB97M-V": 6.88, "PBE0-D3(BJ)": 6.94, "r²SCAN-D4": 6.91, "B2GP-PLYP-D3(BJ)": 7.01, "CCSD(T)": 6.89}, "agreement": "They agree on its sign, and span 0.13 eV (2% of ωB97M-V's).", "of_which_eV": {"zero-point": -0.02, "spin–orbit": 0.01}}]}], "notes": ["In ωB97M-V the lowest dissociative ionisation here is e⁻ + YOBr → YO⁺ + Br + 2 e⁻, at 10.11 eV. It's the lowest in the other methods too.", "In ωB97M-V the lowest dissociative attachment here is e⁻ + YOBr → YO + Br⁻, at 0.89 eV. It's the lowest in the other methods too."]}, "structures": [{"species": "YOBr", "spin": "singlet", "starts_relaxed": {"by the learned potential": 8, "by DFT": 5}, "in_ωB97X-D3(BJ)": {"parts": [{"part": "Y", "count": 1, "Hirshfeld_charge_e": 0.95}, {"part": "O", "count": 1, "distances_Å": {"Y–O": 1.794}, "Hirshfeld_charge_e": -0.61}, {"part": "Br", "count": 1, "distances_Å": {"Y–Br": 2.638}, "Hirshfeld_charge_e": -0.34}], "angles_degrees": {"Br–Y–O": [122]}, "zero_point_energy_eV": 0.078, "harmonic_wavenumbers_cm⁻¹": "112 263 886", "atoms_Å": "Y 0.000 0.000 0.000; O -0.315 -1.761 0.140; Br 2.083 1.136 1.153"}}, {"species": "YOBr⁺", "spin": "doublet", "⟨S²⟩_in_ωB97M-V": 0.76, "starts_relaxed": {"by the learned potential": 20, "by DFT": 8}, "in_ωB97X-D3(BJ)": {"parts": [{"part": "Y", "count": 1, "Hirshfeld_charge_e": 1.33, "Hirshfeld_spin": 0.04}, {"part": "O", "count": 1, "distances_Å": {"Y–O": 1.996}, "Hirshfeld_charge_e": -0.24, "Hirshfeld_spin": 0.93}, {"part": "Br", "count": 1, "distances_Å": {"Y–Br": 2.476}, "Hirshfeld_charge_e": -0.1, "Hirshfeld_spin": 0.03}], "angles_degrees": {"Br–Y–O": [109]}, "zero_point_energy_eV": 0.065, "harmonic_wavenumbers_cm⁻¹": "84 329 633", "atoms_Å": "Y 0.000 0.000 0.000; O -0.104 -1.957 0.378; Br 1.975 0.933 1.164"}}, {"species": "YOBr⁻", "spin": "doublet", "⟨S²⟩_in_ωB97M-V": 0.75, "starts_relaxed": {"by the learned potential": 20, "by DFT": 8}, "in_ωB97X-D3(BJ)": {"parts": [{"part": "Y", "count": 1, "Hirshfeld_charge_e": 0.13, "Hirshfeld_spin": 0.97}, {"part": "O", "count": 1, "distances_Å": {"Y–O": 1.835}, "Hirshfeld_charge_e": -0.69, "Hirshfeld_spin": 0.0}, {"part": "Br", "count": 1, "distances_Å": {"Y–Br": 2.724}, "Hirshfeld_charge_e": -0.45, "Hirshfeld_spin": 0.03}], "angles_degrees": {"Br–Y–O": [118]}, "zero_point_energy_eV": 0.072, "harmonic_wavenumbers_cm⁻¹": "123 220 816", "atoms_Å": "Y 0.000 0.000 0.000; O -0.254 -1.806 0.206; Br 2.167 1.113 1.219"}}], "run_times": ["search over shapes, conformers and spins, with the learned potential OrbMol-v2, 2 runs (2 to 3 atoms): 8 to 12 s each on 4 vCPUs (AMD EPYC).", "ωB97X-D3(BJ) relaxations of a neutral species, with its vibrations, and its single points in four functionals and with spin–orbit coupling, and its ions at that structure, its Hartree–Fock orbitals and its dipole in small fields, in PySCF, 5 runs (1 to 3 atoms): 18 to 314 s each on 4 vCPUs (AMD EPYC).", "CCSD(T) in a quadruple-zeta basis, in PySCF, 3 runs (3 atoms): 107 to 271 s each on 8 vCPUs (AMD EPYC).", "search over the ions' shapes, conformers and spins, with the learned potential OrbMol-v2 (3 atoms): 17 s on 4 vCPUs (AMD EPYC).", "ωB97X-D3(BJ) relaxations of a cation, with its vibrations, and its single points in four functionals and with spin–orbit coupling, in PySCF, 5 runs (1 to 3 atoms): 7 to 394 s each on 4 vCPUs (AMD EPYC).", "ωB97X-D3(BJ) relaxations of an anion, with its vibrations, and its single points in four functionals and with spin–orbit coupling, in PySCF, 5 runs (1 to 3 atoms): 10 to 268 s each on 4 vCPUs (AMD EPYC).", "CCSD(T) in a quadruple-zeta basis, in PySCF, 12 runs (1 to 2 atoms): 5 to 109 s each on 4 vCPUs (AMD EPYC, Intel Xeon)."]}